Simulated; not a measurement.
{"formula": "Cu2HgSnSe2S2", "space_group": "C2", "property": "Seebeck coefficient against doping and temperature", "of": {"carriers": "holes"}, "method": {"name": "Boltzmann equation at a constant relaxation time, on r²SCAN's bands with spin–orbit coupling", "program": "The DFT code and BoltzTraP2 26.3.1", "known_error": "In our tests on six undoped semimetals at 300 K, it had the wrong sign in four, and missed the measured coefficients by 9 to 177 μV/K. In later tests with the DFT code on ScAs and WSi₂, whose bands overlap by over 1 eV, it had the right signs, and missed their small coefficients by up to 7 μV/K. In our tests on 18 doped crystals with gaps under 1 eV in r²SCAN, it missed 76 measured coefficients by 24 μV/K in the median, and nine in ten by under 100."}, "notes": ["BoltzTraP2 interpolated the bands from 487 k-points that symmetry leaves distinct, and misses further points near the edges by about 2 meV.", "The undoped values hang on the gap, and the coefficient above all on the assumption that electrons and holes have the same relaxation time.", "Each mass is that of one parabolic band with as many holes and the same conductivity or Seebeck coefficient. Those are of the holes alone, and count the undoped crystal's own among them.", "The values without an axis are for grains of all orientations side by side. In so low a symmetry the axes are the conductivity's principal ones, which are found anew at each doping and temperature.", "While one sign of carrier conducts, the coefficient depends on how the relaxation time changes with energy, and not on its length. The second set of values has scattering in proportion to the density of states, which in doped crystals missed measurements by more, nearly always falling short, and sometimes had the wrong sign.", "Doping only moves the Fermi level in the static crystal's bands, which is crude at 10²¹ per cm³. Phonon drag and polarons are left out, and whether the crystal can be so doped or so heated isn't calculated.", "The remaining notes are on the crystal's structure and ground state.", "r²SCAN puts Cu's and Ag's filled d levels too high, so such a compound's gap is typically 0.6 to 1.1 eV too narrow, and can close."], "caution": "Some of these results are doubtful; see the notes after them.", "values": {"net_doping_per_cm3": [1e+18, 1e+19, 1e+20, 1e+21], "seebeck_coefficient_microvolt_per_K": {"300 K": [-35, 103, 187, 65], "600 K": [-35, 11, 216, 119], "900 K": [-45, -24, 154, 155]}, "seebeck_coefficient_with_scattering_by_density_of_states_microvolt_per_K": {"300 K": [-59, -102, -137, 34], "600 K": [-40, -52, -116, 8], "900 K": [-31, -36, -76, -72]}, "seebeck_coefficient_by_axis_microvolt_per_K": {"best conducting": {"300 K": [-24, 112, 172, 62], "600 K": [-36, 11, 208, 115], "900 K": [-49, -28, 154, 154]}, "second": {"300 K": [-31, 117, 192, 67], "600 K": [-29, 21, 225, 122], "900 K": [-38, -15, 169, 160]}, "third": {"300 K": [-53, 71, 208, 67], "600 K": [-41, 0, 216, 119], "900 K": [-47, -28, 138, 151]}}, "conductivity_over_relaxation_time_1e18_per_ohm_m_s": {"300 K": [0.75, 0.7, 3.1, 29], "600 K": [2.2, 2.0, 3.5, 28], "900 K": [4.2, 4.0, 4.5, 25]}, "conductivity_over_relaxation_time_by_axis_1e18_per_ohm_m_s": {"best conducting": {"300 K": [0.91, 0.91, 4.0, 31], "600 K": [2.4, 2.2, 4.0, 30], "900 K": [4.5, 4.3, 4.9, 28]}, "second": {"300 K": [0.7, 0.66, 3.2, 30], "600 K": [2.1, 1.9, 3.5, 29], "900 K": [4.1, 3.9, 4.6, 27]}, "third": {"300 K": [0.66, 0.54, 2.2, 25], "600 K": [2.0, 1.8, 2.9, 24], "900 K": [3.9, 3.8, 4.0, 22]}}, "undoped_seebeck_coefficient_microvolt_per_K": {"300 K": -49, "600 K": -40, "900 K": -47}, "undoped_seebeck_coefficient_with_scattering_by_density_of_states_microvolt_per_K": {"300 K": -52, "600 K": -39, "900 K": -30}, "undoped_seebeck_coefficient_by_axis_microvolt_per_K": {"best conducting": {"300 K": -39, "600 K": -40, "900 K": -51}, "second": {"300 K": -47, "600 K": -34, "900 K": -41}, "third": {"300 K": -63, "600 K": -45, "900 K": -49}}, "undoped_conductivity_over_relaxation_time_1e18_per_ohm_m_s": {"300 K": 0.8, "600 K": 2.2, "900 K": 4.2}, "undoped_conductivity_over_relaxation_time_by_axis_1e18_per_ohm_m_s": {"best conducting": {"300 K": 0.95, "600 K": 2.5, "900 K": 4.5}, "second": {"300 K": 0.74, "600 K": 2.1, "900 K": 4.1}, "third": {"300 K": 0.7, "600 K": 2.0, "900 K": 4.0}}, "undoped_carriers_of_each_sign_per_cm3": {"300 K": 2.6e+18, "600 K": 1e+19, "900 K": 2.7e+19}, "fermi_level_below_the_valence_band_top_eV": {"300 K": [-0.06, -0.03, 0.04, 0.19], "600 K": [-0.13, -0.11, -0.01, 0.17], "900 K": [-0.19, -0.18, -0.08, 0.14]}, "conductivity_mass_in_electron_masses": {"300 K": [0.87, 0.88, 0.92, 0.98], "600 K": [0.95, 0.95, 0.96, 1.0], "900 K": [1.0, 1.0, 1.0, 1.1]}, "seebeck_mass_in_electron_masses": {"300 K": [1.7, 1.8, 2.0, 2.2], "600 K": [2.1, 2.1, 2.1, 2.2], "900 K": [2.2, 2.2, 2.2, 2.2]}, "highest_power_factor_over_relaxation_time_1e10_W_per_m_K2_s": {"300 K": 14, "600 K": 39, "900 K": 61}, "doping_at_that_power_factor_per_cm3": {"300 K": 3e+20, "600 K": 9e+20, "900 K": 1e+21}, "seebeck_coefficient_at_that_power_factor_microvolt_per_K": {"300 K": 116, "600 K": 128, "900 K": 155}, "gap_of_these_bands_eV": 0.0}, "structure": {"cell": {"a": 12.547, "b": 5.716, "c": 5.73, "beta": 116.69}, "sites": [["Cu", "4c", 0.2502, 0, 0.2793], ["Hg", "2a", 0, 0.4961, 0], ["Sn", "2b", 0, 0.0124, 0.5], ["Se", "4c", 0.1445, 0.7621, 0.8853], ["S", "4c", 0.1389, 0.2444, 0.3974]], "relaxed_in": "r²SCAN", "starting_structure": "a calculated one from the Open Quantum Materials Database"}, "ground_state": {"method": "r²SCAN", "program": "dft", "energy_above_hull_meV_per_atom": 20, "magnetic_order": "none"}, "notes_on_the_results": {"notes": ["The undoped crystal's own electrons and holes change the coefficient by 10 μV/K or more up to 10¹⁹ per cm³ at 300 K, up to 10²⁰ at 600 K and up to 10²⁰ at 900 K, and the second set's often at heavier doping and lower temperature too. Those values, of which some even have their sign reversed, hang on the gap, and on giving electrons and holes the same relaxation time. r²SCAN can close a real gap. HSE06 gives these bands a gap of 0.49 eV.", "The bands have next to no gap or overlap, against a gap or overlap of under 0.05 eV without spin–orbit coupling. A narrow gap or an overlap can change much with the method, and these results with it.", "Within 0.3 eV of their top, the valence bands have maxima at a point near k = (0.11, 0, −0.04) (one valley, with one spin), at Γ (one valley, with one spin, 0.01 eV lower) and at Γ (one valley, 0.19 eV lower). Here k is in the reciprocal axes of the conventional cell. Valleys with a barrier of under 15 meV between them count as one. Where the coupling parts the spins, a valley that is named for a point may lie beside it.", "If the real crystal has a gap, even HSE06 may leave it too narrow or closed, since the structure was relaxed without one, which can move the bonds that set it.", "The highest power factor is sought among the dopings of 10¹⁷ to 10²¹ per cm³ that give the coefficient the carriers' own sign, and leave the Fermi level within 0.5 eV of the gap. At 900 K it is still rising at one of those limits."]}, "run_times": {"this_property": ["r²SCAN+SOC single point with band energies, 4 runs (8 atoms, 288 k-points): from 37 s (bands at 29 k-points) to 98 s (bands at 267 k-points) on 16 vCPUs (AMD EPYC), summing to 4.3 min.", "BoltzTraP2, band interpolation and Boltzmann transport (8 atoms, 10 bands, 487 irreducible k-points): 20 s on 4 vCPUs (AMD EPYC).", "BoltzTraP2, band interpolation and search for valleys (8 atoms, 10 bands, 487 irreducible k-points): 18 s on 4 vCPUs (AMD EPYC).", "Together these used 72 vCPU-minutes."]}}